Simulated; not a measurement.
{"formula": "AgCrSnSe2S2", "space_group": "Imm2", "property": "lattice thermal conductivity", "of": {"temperature_K": 300}, "method": {"name": "the phonons' Boltzmann equation with three-phonon, four-phonon and isotope scattering but none by spins, and wave-like tunnelling between branches, on forces from r²SCAN", "program": "The DFT code, phono3py 4.13 and FourPhonon 1.3, with our own scripts for the force constants", "known_error": "In our test of r²SCAN near 300 K on 44 crystals that are bonded in three dimensions, it lay typically 13% above single crystals' measured values and 50% above polycrystals', and one in ten was off by a factor of 2. None of those was a metal or a magnet, or held hydrogen."}, "notes": ["Se and S are ordered here on sites with like surroundings, over which a real sample may mix them at random. The conductivity is the ordered model's. Scattering by disorder is left out, so the disordered alloy's may be several times lower, above all where it mixes unlike masses.", "The conductivity is a mean over directions, for the perfect lattice as it is at 0 K, whether or not that survives to this temperature.", "The forces are those of the antiferromagnetic state that was calculated, at 0 K. Heat that the spins carry is left out, and so is their scattering of phonons. That scattering would lower the lattice's part, above all where the spins are disordered. In our test at 300 K, MnF₂, MnO and MnTe, and NiO and Fe₂O₃ with a U, came out at 0.7 to 1.4 times their measured conductivities, but Cr₂O₃ at 3.4 times.", "The strongest bonds set the cubic forces' share, which says little of a loosely held atom.", "The carriers' medians are weighted by the heat that each mode carries, and that of the free path needn't be the product of the other two. These medians follow whichever modes still carry the heat, so more scattering can raise them.", "Branches are counted from the lowest at each wavevector.", "The phonons' mesh has 630 wavevectors, and a listed mode's share of the heat is that of all its equivalent wavevectors together. The modes nearest Γ also stand for the longer waves that the mesh misses, so their shares, and those of the lowest frequencies, depend on the mesh.", "Tunnelling between branches is in the conductivity, and is left out of the shares of the heat and of the medians.", "An element's sites are numbered in the order in which the structure lists them.", "The heat capacity and the diffusivity too are the vibrations' alone.", "Wavevectors q are in the reciprocal axes of the conventional cell.", "The values leave out spin–orbit coupling.", "The remaining notes are on the crystal's structure and ground state.", "r²SCAN can choose the wrong magnetic order, or give one to a crystal that really has none."], "caution": "Some of these results are doubtful; see the notes after them.", "values": {"conductivity_W_per_m_K": 2.5, "conductivity_by_axis_W_per_m_K": {"a": 2.3, "b": 2.8, "c": 2.4}, "isotopically_pure_conductivity_W_per_m_K": 2.5, "conductivity_in_100_nm_grains_W_per_m_K": 1.5, "conductivity_by_axis_within_one_100_nm_grain_W_per_m_K": {"a": 1.4, "b": 1.8, "c": 1.3}, "frequency_below_which_heat_is_carried_in_100_nm_grains_cm-1": {"50%": 40, "90%": 106}, "percent_of_heat_by_the_lowest_three_branches_in_100_nm_grains": 69, "lattice_thermal_diffusivity_mm2_per_s": 1.5, "isochoric_heat_capacity_MJ_per_m3_K": 1.73, "heat_carriers": {"median_free_path_nm": 58, "median_speed_km_per_s": 2.0, "median_lifetime_ps": 24, "percent_of_heat_capacity_that_carries_half_the_heat": 0.47}, "frequency_below_which_heat_is_carried_cm-1": {"50%": 31, "90%": 93}, "percent_of_heat_by_frequency_cm-1": {"0 to 20": 25, "20 to 40": 40, "40 to 60": 17, "60 to 80": 3, "80 to 100": 8, "100 to 120": 3, "over 120": 4}, "percent_of_heat_by_branch": {"1": 28, "2": 33, "3": 21, "4": 1, "5": 0, "6": 1, "7 to 42": 17}, "modes_that_carry_the_most_heat": [{"branch": 3, "at": "q = (0, 1/7, 0)", "equivalent_wavevectors": 2, "frequency_cm-1": 29, "speed_km_per_s": 4.6, "lifetime_ps": 44, "percent_of_heat": 3.3}, {"branch": 3, "at": "q = (0, 0, 1/5)", "equivalent_wavevectors": 2, "frequency_cm-1": 25, "speed_km_per_s": 4.0, "lifetime_ps": 52, "percent_of_heat": 3.0}, {"branch": 3, "at": "q = (1/9, 0, 0)", "equivalent_wavevectors": 2, "frequency_cm-1": 21, "speed_km_per_s": 4.1, "lifetime_ps": 64, "percent_of_heat": 2.8}, {"branch": 2, "at": "q = (1/9, 1/7, 1/5)", "equivalent_wavevectors": 8, "frequency_cm-1": 25, "speed_km_per_s": 2.3, "lifetime_ps": 48, "percent_of_heat": 2.7}, {"branch": 3, "at": "q = (0, 1/7, 1/5)", "equivalent_wavevectors": 4, "frequency_cm-1": 40, "speed_km_per_s": 4.2, "lifetime_ps": 23, "percent_of_heat": 2.5}, {"branch": 2, "at": "q = (1/9, 0, 0)", "equivalent_wavevectors": 2, "frequency_cm-1": 12, "speed_km_per_s": 2.5, "lifetime_ps": 150, "percent_of_heat": 2.4}, {"branch": 3, "at": "q = (1/9, 1/7, 0)", "equivalent_wavevectors": 4, "frequency_cm-1": 33, "speed_km_per_s": 4.2, "lifetime_ps": 24, "percent_of_heat": 2.4}, {"branch": 1, "at": "q = (1/9, 1/7, 0)", "equivalent_wavevectors": 4, "frequency_cm-1": 19, "speed_km_per_s": 2.3, "lifetime_ps": 76, "percent_of_heat": 2.3}], "heat_capacity_weighted_anharmonic_linewidth_percent_of_frequency": 1.9, "cubic_forces_at_classical_thermal_displacements_percent_of_harmonic": 18, "four_phonon_percent_of_heat_carrying_phonons_scattering": 12, "tunnelling_percent_of_conductivity": 5}, "structure": {"cell": {"a": 7.512, "b": 7.753, "c": 10.698}, "sites": [["Ag", "2a", 0, 0, 0], ["Ag", "2b", 0, 0.5, 0.2834], ["Cr", "4c", 0.2411, 0, 0.3981], ["Sn", "4d", 0, 0.2444, 0.6402], ["Se", "4c", 0.2554, 0, 0.1595], ["Se", "4d", 0, 0.2854, 0.8897], ["S", "4c", 0.2367, 0, 0.6271], ["S", "4d", 0, 0.2139, 0.4013]], "relaxed_in": "r²SCAN", "starting_structure": "a calculated one from the Materials Project"}, "ground_state": {"method": "r²SCAN", "program": "dft", "energy_above_hull_meV_per_atom": 12, "magnetic_order": "antiferromagnetic"}, "notes_on_the_results": {"notes": ["The force constants were fitted to the forces in 50 randomly displaced supercells, without the long-range forces of Born charges, which couldn't be calculated.", "The conductivity would be 14% higher without four-phonon scattering, and unchanged in the relaxation-time approximation.", "Our own correction for the longest sound waves, which phono3py's mesh samples poorly, gives 16% of the conductivity.", "The grains' walls are taken to scatter every phonon. The conductivity in grains includes 0.13 W/(m K) of tunnelling, which was calculated again with the walls' scattering added to the modes' widths. The values by axis within one grain include tunnelling.", "Tunnelling isn't calculated again for the mean values without four-phonon scattering and with one isotope of each element, but is held at 0.13 W/(m K).", "By the fitted force constants, the lowest optical mode at Γ is 62 cm⁻¹, with 65% of its kinetic energy on Sn and 27% on Se (22% on Se1); and the lowest mode of the waves that double the cell, at q = (0, 1/2, 1/2), is 36 cm⁻¹, moving the atoms mostly along a, with 33% of its kinetic energy on Ag (18% on Ag1 and 15% on Ag2), 26% on Se (15% on Se1 and 11% on Se2) and 25% on Sn. Under 40 cm⁻¹ the fit can be off by tens of cm⁻¹, and can hide a weak instability. A mode can be low because its atoms are heavy, so these shares needn't show which atom is held most loosely.", "A separate calculation of its harmonic spectrum, by frozen waves, found no imaginary mode at its own wavevectors.", "The remaining notes are on the crystal's structure and ground state.", "Without a U, the gap in r²SCAN of a compound with moments on an open d shell can be several times too narrow."]}, "run_times": {"this_property": ["Drawing of randomly displaced supercells: 2 s on 4 vCPUs (AMD EPYC).", "r²SCAN single point, 54 runs (spin-polarised): from 95 s (84 atoms, 12 k-points) to 7.4 min (140 atoms, 18 k-points) on 16 vCPUs (AMD EPYC), summing to 3.1 h.", "PBEsol+U single point, 6 runs (28 atoms, 3×3×3 k-mesh, spin-polarised): 31 to 67 s each on 4 vCPUs (AMD EPYC), summing to 5.0 min.", "PBEsol+U single point, 2 runs (28 atoms, spin-polarised): 22 s (72 k-points) and 25 s (64 k-points) on 16 vCPUs (AMD EPYC).", "PBEsol+U search for the lowest filling of the orbitals (28 atoms, 4 k-points, spin-polarised, light settings): 19 s on 4 vCPUs (AMD EPYC).", "PBEsol+U relaxation (28 atoms, 36 k-points, spin-polarised, 6 steps): 40 s on 16 vCPUs (AMD EPYC).", "PBEsol+U single point with band energies, 2 runs (28 atoms, 72 k-points, spin-polarised): 27 s (bands at 4 k-points) and 87 s (bands at 72 k-points) on 16 vCPUs (AMD EPYC).", "phono3py and FourPhonon, phonon Boltzmann transport with three-phonon scattering and randomly sampled four-phonon processes, after a fit of force constants to given forces (14 atoms, 630 three-phonon q-points): 3.9 min on 16 vCPUs (AMD EPYC).", "Together these used 51 vCPU-hours."]}}